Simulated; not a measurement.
{"formula": "Ag2ZnGeSe4", "space_group": "I-4", "property": "self-trapping of a carrier as a small polaron", "of": {"carrier": "electron"}, "method": {"name": "r²SCAN supercell at one k-point, searched from several distortions in PBEsol, with the carrier's self-interaction avoided by taking its energy from an orbital of the distorted, neutral cell and its forces from a run with a twentieth of it, and corrected for the cell's size", "program": "VASP 6.6.1, with our DFT code for the permittivities, and pydefect 0.10.1 for the correction", "known_error": "In 34 cases in oxides and halides, of which only three were free holes, it agreed with measurement on whether a carrier traps itself."}, "notes": ["A starting distortion around a single atom was calculated for Ge and Ag, and for no other element.", "Only a few of the crystal's bonds and sites were distorted, so a trap elsewhere isn't ruled out.", "The remaining notes are on the crystal's structure and ground state.", "r²SCAN puts Cu's and Ag's filled d levels too high, so such a compound's gap is typically 0.6 to 1.1 eV too narrow, and can close."], "structure": {"cell": {"a": 6.005, "c": 11.012}, "sites": [["Ag", "2a", 0, 0, 0], ["Ag", "2c", 0, 0.5, 0.25], ["Zn", "2b", 0, 0, 0.5], ["Ge", "2d", 0, 0.5, 0.75], ["Se", "8g", 0.2171, 0.2576, 0.6261]], "relaxed_in": "r²SCAN", "starting_structure": "a guess, made by putting other elements into another crystal's structure, and relaxing or resizing it with learned potentials"}, "values": {"trapping_energy_eV": 0.0}, "ground_state": {"method": "r²SCAN", "program": "our DFT code", "energy_above_hull_meV_per_atom": 0, "magnetic_order": "none"}, "notes_on_the_results": {"notes": ["The supercell has 48 atoms, and its images lie 11.0 Å apart. In that cell, at one mean-value k-point, away from Γ, VASP relaxed three starting distortions with PBEsol, in which none bound the electron, and then the likeliest that hadn't stayed localised with r²SCAN. In r²SCAN, at that k-point, the undistorted cell's lowest empty orbital is 57% on Se, 21% on Ge, 16% on Ag and 6% on Zn, counting only what lies within spheres about the atoms, which would miss much of it if it is s-like.", "No self-trapped electron was found. Held on and around one Ge (one with 4 Se neighbours), it costs 0.7 eV more than a free one in PBEsol. From the likeliest other starting structure it spread too far to count as localised in both functionals, even when the forces that it exerts on the atoms were artificially increased. So the trapping energy is given as 0. A large polaron, wider than the cell, isn't ruled out."]}, "run_times": {"this_property": ["Our DFT code, r²SCAN single point (8 atoms, 4×4×4 k-mesh): 9 s on 4 vCPUs (AMD EPYC).", "Our DFT code, r²SCAN DFPT Γ-point phonons, permittivity and Born charges with their ground state (8 atoms, 200 k-points, further k-points of its own for the field's response): 1.9 min on 16 vCPUs (AMD EPYC).", "pydefect, finite-size charge corrections: 2 s on 4 vCPUs (Intel Xeon)."]}}